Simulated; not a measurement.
{"formula": "Cs2Pm2ZrSe6", "space_group": "C2/m", "property": "refractive index and optical absorption", "method": {"name": "r²SCAN+rVV10 by independent particles, moved to HSE06's gap, without excitons, local fields, phonons or spin–orbit coupling", "program": "our DFT code", "known_error": "We have no test with 4f electrons held in the core, and in our tests on 54 other crystals with direct gaps over 1.2 eV, it missed the refractive index measured below the gap by 3% on average."}, "notes": ["The 4f electrons of Pm are held in the core, so every transition from or to them is missing, and the real crystal can absorb light below these onsets.", "The onsets share the error of HSE06's gap. In our tests on six semiconductors with 4f electrons in the core, HSE06's gap was narrower than the measured one, mostly an edge of absorption, by 0.35 eV on average and by up to 0.6.", "Coordinates of k are in the reciprocal axes of the conventional cell.", "The remaining notes are on the crystal's structure and ground state.", "Pm is calculated as trivalent, with its 4f electrons held in the core, so their moment and levels are left out. Its PAW file is pslibrary's, regenerated with an added f projector that was set by agreement with VASP.", "The gap in r²SCAN+rVV10 is typically 20 to 30% too narrow, by our tests."], "values": {"refractive_index_at_long_wavelengths": 2.37, "electronic_permittivity": 5.63, "refractive_index_at_589_nm": 2.62, "refractive_index_at_589_nm_by_polarisation": {"perpendicular to the ab plane": 2.41, "along a": 2.7, "along b": 2.72}, "birefringence_at_long_wavelengths": 0.186, "birefringence_at_589_nm": 0.312, "abbe_number": null, "onset_of_direct_absorption_at_1_per_μm_eV": 2.87, "onset_above_band_gap_eV": 0.63, "onset_of_direct_absorption_at_10_per_μm_eV": 2.96, "direct_absorption_at_589_nm_per_μm": 0, "efficiency_of_an_ideal_solar_cell_0.5_μm_thick_by_direct_absorption_percent": 5.0}, "structure": {"cell": {"a": 7.198, "b": 12.383, "c": 8.822, "beta": 106.48}, "sites": [["Cs", "4g", 0, 0.1719, 0], ["Pm", "4h", 0, 0.3332, 0.5], ["Zr", "2c", 0, 0, 0.5], ["Se", "4i", 0.2466, 0, 0.3157], ["Se", "8j", 0.2213, 0.1551, 0.6858]], "relaxed_in": "r²SCAN+rVV10", "starting_structure": "a calculated one from the Alexandria database"}, "ground_state": {"method": "r²SCAN+rVV10", "program": "our DFT code", "energy_above_hull_meV_per_atom": 12, "magnetic_order_without_4f_moments": "none"}, "notes_on_the_results": {"notes": ["Every transition is moved up by 0.52 eV, which makes the least direct gap 2.59 eV, as in HSE06. The band gap in HSE06 is 2.23 eV, and without phonons nothing is absorbed between the two.", "The transition across r²SCAN+rVV10's least direct gap, at the zone-boundary point k = (0, 1, 0), is forbidden or nearly so: its Kane energy 2|p|²/m is under 0.01 eV. The first transition at that point whose mean Kane energy is 1 eV or more lies 0.34 eV higher.", "The polarisations' onsets lie close together: their spread, from where one reaches 1 per μm to where all do, is 0.08 eV.", "Up to 10 eV, the mean ε₂, smoothed by 0.1 eV, has peaks of 9.6 at 3.2 eV, 4.8 at 4.4 eV and 7.5 at 6.1 eV.", "The mean index rises by 0.2941 from 656 to 486 nm, for an Abbe number of 5.5, which doesn't count, since the crystal absorbs at or near those wavelengths.", "Sunlight (AM1.5G) offers 10.1 mA/cm² above the band gap of 2.23 eV, of which a film 500 nm thick on a mirror, with no reflection at its front, absorbs 2.9 by direct transitions. With only the radiative loss of a perfect absorber with that gap, a film's efficiency would be 5.0%. With so indirect a gap a real film also absorbs with a phonon's help, as silicon does, and could be far more efficient."]}, "run_times": {"this_property": ["Our DFT code, HSE06 single point with band energies (11 atoms, 30 k-points, bands at 5 k-points): 7.3 min on 16 vCPUs (Intel Xeon).", "Our DFT code, r²SCAN+rVV10 single point with independent-particle optics (11 atoms, 48 k-points, 154 bands, k·p interpolation between the k-points): 3.3 min on 4 vCPUs (Intel Xeon).", "Our DFT code, r²SCAN+rVV10 single point with independent-particle optics (11 atoms, 48 k-points, 1 k-point for the optics, 38 empty bands): 77 s on 4 vCPUs (Intel Xeon).", "Together these used 2.3 vCPU-hours."]}}